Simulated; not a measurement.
{"formula": "Cr2VO6", "space_group": "Pbcn", "property": "relaxed structure and formation energy", "method": {"name": "r²SCAN+U (U = 1 eV on Cr and 1 eV on V)", "program": "dft", "known_error": "On oxides and halides with a U in our tests, it missed measured formation enthalpies by 0.03 eV per atom and volumes by 1% on average. Its competing phases and elements may have used any of our builds. Put on one zero, their energies agreed within 0.13 meV per atom in nine of ten, but about one magnetic run in fifty ended in another state."}, "notes": ["A learned potential took the relaxation's first steps, and DFT finished it. No distortion of lower symmetry was looked for, except any that an order of spins or orbitals brings, so the crystal may be unstable against one.", "The hull is built from a list of measured and predicted phases of these elements, in the same method. Most of those were relaxed by a learned potential and then loosely by DFT, which in a few left the potential's cell as it was.", "The energies of the metals with a U, and of O₂, F₂ and Cl₂, each have a shift that is fitted to measured formation enthalpies.", "A label such as Cr1 counts that element's sites, in the structure's order.", "The formation energy is relative to Cr's fitted energy, V's fitted energy and O₂'s fitted energy.", "r²SCAN+U can choose the wrong magnetic order, or give one to a crystal that really has none."], "caution": "Some of these results are doubtful; see the notes after them.", "values": {"formation_energy_eV_per_atom": -2.223, "energy_above_hull_meV_per_atom": 48, "band_gap_eV": 0.0, "states_at_fermi_level_per_eV_per_atom": 0.08, "unenhanced_sommerfeld_coefficient_mJ_per_K2_per_mol_of_atoms": 0.18, "density_g_per_cm3": 4.85, "volume_Å3_per_atom": 9.54, "magnetic_order": "ferromagnetic", "kind_of_order_is_decided_in_this_method": true, "net_moment_μB_per_formula_unit": 5.0, "dimensions_of_bonding": 3, "is_polar": false, "nearest_neighbours_Å": {"V–O": 1.79, "Cr–O": 1.88}, "neighbours": {"Cr1": "6 O (4 at 1.95 and 2 at 1.99 Å) [CrO₆ octahedron, angles 81 to 99°]", "Cr2": "6 O (2 at 1.88, 2 at 1.90 and 2 at 1.96 Å) [CrO₆ octahedron, angles 79 to 99°]", "V": "6 O (2 at 1.79, 2 at 1.85 and 2 at 2.01 Å) [VO₆ octahedron, uneven bonds, angles 78 to 100°]", "O1": "2 Cr at 1.88 and 1.90 Å and 1 V at 2.01 Å", "O2": "1 V at 1.85 Å and 2 Cr at 1.95 and 1.96 Å", "O3": "1 V at 1.79 Å and 2 Cr at 1.95 and 1.99 Å"}, "shortest_distances_of_other_pairs_Å": {"Cr–Cr": 2.93, "Cr–V": 2.98}, "lowest_mixture_of_other_formulas": [{"formula": "CrVO4", "space_group": "Cmcm", "share_of_atoms": 0.667, "formation_energy_eV_per_atom": -2.367, "structure_is_from": "the Materials Project"}, {"formula": "CrO2", "space_group": "P4_2/mnm", "share_of_atoms": 0.333, "formation_energy_eV_per_atom": -2.077, "structure_is_from": "the Materials Project"}], "energy_above_that_mixture_meV_per_atom": 48}, "structure": {"cell": {"a": 4.372, "b": 16.333, "c": 4.812}, "sites": [["Cr", "4c", 0, 0.0512, 0.25], ["Cr", "4c", 0, 0.7186, 0.25], ["V", "4c", 0, 0.3887, 0.25], ["O", "8d", 0.2265, 0.2935, 0.0855], ["O", "8d", 0.2247, 0.3711, 0.5707], ["O", "8d", 0.2388, 0.0411, 0.5917]], "relaxed_in": "r²SCAN+U (U = 1 eV on Cr and 1 eV on V)", "before_relaxation": {"source": "a calculated one from the Materials Project", "space_group": "Pbcn", "cell": {"a": 4.442, "b": 16.658, "c": 4.919}, "sites": [["Cr", "4c", 0, 0.0505, 0.25], ["Cr", "4c", 0, 0.7176, 0.25], ["V", "4c", 0, 0.3877, 0.25], ["O", "8d", 0.2251, 0.2942, 0.0874], ["O", "8d", 0.2251, 0.3715, 0.5699], ["O", "8d", 0.2396, 0.0414, 0.592]]}}, "notes_on_the_results": {"notes": ["The states at the Fermi level are averaged over about 0.1 eV. Its bands overlap so little that this average may be what gives it most of them, so they and the Sommerfeld coefficient are only rough.", "Through its 6 O, Cr1 shares edges with 2 Cr, and corners with 2 Cr (Cr–O–Cr 127°) and 6 V. Through its 6 O, Cr2 shares edges with 2 V, and corners with 6 Cr (Cr–O–Cr 127 to 128°) and 2 V. Through its 6 O, V shares edges with 2 Cr, and corners with 8 Cr.", "Another structure of this formula, one from the Materials Project in space group P4_2/mnm, lies 9 meV per atom below the crystal. That structure has a formation energy of −2.231 eV per atom and 9.6 Å³ per atom, and is listed with 18 atoms in its primitive cell. On its own mesh of k-points, that structure's gap is zero in r²SCAN+U (a full calculation may find another magnetic order, and a gap that differs by about 1 eV).", "Occupations of the d shells' natural orbitals, out of 1 for each spin, with U = 1 eV on Cr and 1 eV on V: Cr1, majority 0.96 × 2, 0.94, 0.32 × 2 and minority 0.24 × 2, 0.10, 0.09, 0.08; Cr2, majority 0.94, 0.89, 0.68, 0.39, 0.38 and minority 0.29, 0.28, 0.14, 0.12, 0.11; V, majority 0.39, 0.38, 0.37, 0.33, 0.32 and minority 0.35, 0.33, 0.23, 0.21, 0.20.", "The electrons with a U may settle in several states, and this is the lowest that a search found in this cell.", "Any gap is under 0.05 eV, as the valence and conduction bands touch or nearly do.", "The crystal comes out as a metal with its U, which suits insulators: a U favours moments, and an order of charges or orbitals that would open a gap can be missed."]}, "run_times": {"relaxation_and_ground_state": ["The learned potential PET-OMat, first guess at the structure, which DFT may not use (36 atoms): 10 s on 4 vCPUs (AMD EPYC).", "r²SCAN+U single point, 60 runs: from 12 s (36 atoms, 32 k-points, spin-polarised) to 3.1 min (72 atoms, 40 k-points, spin-polarised, light settings) on 16 vCPUs, summing to 49 min.", "r²SCAN+U single point, 6 runs (36 atoms, 16 k-points, spin-polarised, light settings): 17 to 27 s each on 4 vCPUs, summing to 2.3 min.", "r²SCAN+U search for the lowest filling of the orbitals, 2 runs (36 atoms, 12 k-points, spin-polarised, light settings): 34 to 98 s each on 4 vCPUs (Intel Xeon).", "r²SCAN+U relaxation, 5 runs (spin-polarised): from 52 s (36 atoms, 112 k-points, 5 steps) to 2.3 min (72 atoms, 36 k-points, 11 steps) on 16 vCPUs, summing to 7.2 min.", "r²SCAN+U single point with band energies, 4 runs (36 atoms, 240 k-points, spin-polarised): from 47 s (bands at 5 k-points) to 98 s (bands at 17 k-points) on 16 vCPUs, summing to 4.4 min.", "Together these used 16 vCPU-hours."]}}